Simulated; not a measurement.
{"series": "Ions by the loss of CO from MnCp(CO)2L (L neutral), in the gas", "what_changes": "the ligand L", "about": "These values are gathered from the members' own records, and the series may have further members that aren't given here. A pair of members is compared in the methods that have both. The methods disagree on it if two put it in opposite orders, each by more than any stated margin, and it's otherwise too close to tell if one is within that margin. Signs are counted likewise. A percentage is null where the mean size is within the margin. Agreement between methods doesn't show that they're right.", "quantities": [{"quantity": "the threshold at 0 K of dissociative ionisation, in eV", "methods_and_checks": ["A threshold is the least energy that an electron has to bring for the parts at rest, with no barrier or resonance calculated, and a negative one means that the step gives out energy. Single points in PySCF, in a triple-zeta basis with diffuse functions (quadruple zeta for CCSD(T)), on ωB97X-D3(BJ) structures, with a shared spin–orbit shift and, unless the value is vertical, zero-point energy. A member may never have been made. Each ion has the lowest form that any start reached. Other isomers weren't searched for, and may lie lower. The check that follows covers only the members that are marked as within it. On 16 measured thresholds of dissociative ionisation (of halomethanes, three hydrides and three carbonyls), ωB97M-V is off by a mean of 0.25 eV (2.1%), which passes the limit of 3% that was set beforehand, as do its trends."], "members": [{"member": "e⁻ + MnCp(CO)2(N2) → MnCp(CO)(N2)⁺ + CO + 2 e⁻ (L = N2, dinitrogen)", "note": "It's within the check. The methods disagree on the spin of MnCp(CO)(N2)⁺: the quartet is lower in r²SCAN-D4, by up to 0.27 eV. The relaxed MnCp(CO)(N2)⁺ is taken as the sextet in every method. ωB97M-V lies 0.42 eV outside the other functionals' range for this value, so the main value is unsure. In smaller compounds of transition metals where it did so, CCSD(T) usually lay towards the others.", "ωB97M-V": 7.6, "PBE0-D3(BJ)": 8.02, "r²SCAN-D4": 9.3, "B2GP-PLYP-D3(BJ)": 9.14}, {"member": "e⁻ + MnCp(CO)2(CNMe) → MnCp(CO)(CNMe)⁺ + CO + 2 e⁻ (L = CNMe, methyl isocyanide)", "note": "It's within the check. The methods disagree on the spin of MnCp(CO)(CNMe)⁺: the quartet is lower in PBE0-D3(BJ) and r²SCAN-D4, by up to 0.51 eV. The relaxed MnCp(CO)(CNMe)⁺ is taken as the sextet in every method. ωB97M-V lies 0.47 eV outside the other functionals' range for this value, so the main value is unsure. In smaller compounds of transition metals where it did so, CCSD(T) usually lay towards the others.", "ωB97M-V": 7.26, "PBE0-D3(BJ)": 7.73, "r²SCAN-D4": 8.98, "B2GP-PLYP-D3(BJ)": 9.07}, {"member": "e⁻ + MnCp(CO)2(PF3) → MnCp(CO)(PF3)⁺ + CO + 2 e⁻ (L = PF3, trifluorophosphine)", "note": "ωB97M-V lies 0.32 eV outside the other functionals' range for this value, so the main value is unsure. In smaller compounds of transition metals where it did so, CCSD(T) usually lay towards the others. The double hybrid lies 0.86 eV outside the other functionals' range for this value. Either side may be wrong, as where one determinant describes a species badly. Its own record has more doubts.", "ωB97M-V": 8.5, "PBE0-D3(BJ)": 8.82, "r²SCAN-D4": 9.59, "B2GP-PLYP-D3(BJ)": 10.44}, {"member": "e⁻ + MnCp(CO)2(PH3) → MnCp(CO)(PH3)⁺ + CO + 2 e⁻ (L = PH3, phosphine)", "note": "The methods disagree on the spin of MnCp(CO)(PH3)⁺: the quartet is lower in r²SCAN-D4, by up to 0.44 eV. The relaxed MnCp(CO)(PH3)⁺ is taken as the sextet in every method. ωB97M-V lies 0.38 eV outside the other functionals' range for this value, so the main value is unsure. In smaller compounds of transition metals where it did so, CCSD(T) usually lay towards the others.", "ωB97M-V": 7.49, "PBE0-D3(BJ)": 7.87, "r²SCAN-D4": 9.09, "B2GP-PLYP-D3(BJ)": 9.31}, {"member": "e⁻ + MnCp(CO)2(NH3) → MnCp(CO)(NH3)⁺ + CO + 2 e⁻ (L = NH3, ammine)", "note": "The methods disagree on the spin of MnCp(CO)(NH3)⁺: the quartet is lower in r²SCAN-D4, by up to 0.16 eV. The relaxed MnCp(CO)(NH3)⁺ is taken as the sextet in every method.", "ωB97M-V": 6.65, "PBE0-D3(BJ)": 6.94, "r²SCAN-D4": 8.15, "B2GP-PLYP-D3(BJ)": 7.93}, {"member": "e⁻ + MnCp(CO)2(NCMe) → MnCp(CO)(NCMe)⁺ (rearranged) + CO + 2 e⁻ (L = NCMe, acetonitrile)", "note": "MnCp(CO)(NCMe)⁺ has 1 stretched or broken Mn–C bond (3.24 Å). So this value isn't comparable with an intact ion's. The methods disagree on the spin of MnCp(CO)(NCMe)⁺: the quartet is lower in r²SCAN-D4, by up to 0.20 eV. The relaxed MnCp(CO)(NCMe)⁺ is taken as the sextet in every method. ωB97M-V lies 0.37 eV outside the other functionals' range for this value, so the main value is unsure. In smaller compounds of transition metals where it did so, CCSD(T) usually lay towards the others.", "ωB97M-V": 6.54, "PBE0-D3(BJ)": 6.91, "r²SCAN-D4": 8.14, "B2GP-PLYP-D3(BJ)": 7.99}, {"member": "e⁻ + MnCp(CO)2(OH2) → MnCp(CO)(OH2)⁺ + CO + 2 e⁻ (L = OH2, aqua)", "ωB97M-V": 6.6, "PBE0-D3(BJ)": 6.85, "r²SCAN-D4": 8.06, "B2GP-PLYP-D3(BJ)": 7.77}], "agreement": {"margin": 0.05, "all methods": {"on_each_member's_sign": {"agree": 7, "disagree": 0}, "on_each_pair's_order": {"agree": 17, "disagree": 3, "too_close_to_tell": 1}}, "PBE0-D3(BJ) against ωB97M-V": {"on_each_member's_sign": {"agree": 7, "disagree": 0}, "on_each_pair's_order": {"agree": 18, "disagree": 1, "too_close_to_tell": 2}, "mean_difference": 0.357, "mean_absolute_difference_as_percent_of_the_mean_size": 4.9, "mean_absolute_difference_in_changes_between_members_as_percent_of_their_mean_size": 11.2}, "r²SCAN-D4 against ωB97M-V": {"on_each_member's_sign": {"agree": 7, "disagree": 0}, "on_each_pair's_order": {"agree": 18, "disagree": 1, "too_close_to_tell": 2}, "mean_difference": 1.52, "mean_absolute_difference_as_percent_of_the_mean_size": 21.1, "mean_absolute_difference_in_changes_between_members_as_percent_of_their_mean_size": 28.3}, "B2GP-PLYP-D3(BJ) against ωB97M-V": {"on_each_member's_sign": {"agree": 7, "disagree": 0}, "on_each_pair's_order": {"agree": 17, "disagree": 3, "too_close_to_tell": 1}, "mean_difference": 1.57, "mean_absolute_difference_as_percent_of_the_mean_size": 21.7, "mean_absolute_difference_in_changes_between_members_as_percent_of_their_mean_size": 43.0}}}, {"quantity": "the threshold at 0 K of dissociative attachment, with the electron on what remains, in eV", "methods_and_checks": ["A threshold is the least energy that an electron has to bring for the parts at rest, with no barrier or resonance calculated, and a negative one means that the step gives out energy. Single points in PySCF, in a triple-zeta basis with diffuse functions (quadruple zeta for CCSD(T)), on ωB97X-D3(BJ) structures, with a shared spin–orbit shift and, unless the value is vertical, zero-point energy. A member may never have been made. Each ion has the lowest form that any start reached. Other isomers weren't searched for, and may lie lower. Thresholds of attachment aren't checked against measurements."], "members": [{"member": "e⁻ + MnCp(CO)2(N2) → MnCp(CO)(N2)⁻ + CO (L = N2, dinitrogen)", "note": "The double hybrid lies 1.70 eV outside the other functionals' range for this value. Either side may be wrong, as where one determinant describes a species badly. In ωB97M-V, MnCp(CO)(N2)⁻ is a mixture of spins (⟨S²⟩ is 1.05, against 0.75 for a pure doublet), and no energy is corrected for that.", "ωB97M-V": 0.85, "PBE0-D3(BJ)": 0.83, "r²SCAN-D4": 0.89, "B2GP-PLYP-D3(BJ)": 2.59}, {"member": "e⁻ + MnCp(CO)2(CNMe) → MnCp(CO)(CNMe)⁻ + CO (L = CNMe, methyl isocyanide)", "note": "The double hybrid lies 1.65 eV outside the other functionals' range for this value. Either side may be wrong, as where one determinant describes a species badly. In ωB97M-V, MnCp(CO)(CNMe)⁻ is a mixture of spins (⟨S²⟩ is 1.00, against 0.75 for a pure doublet), and no energy is corrected for that.", "ωB97M-V": 0.86, "PBE0-D3(BJ)": 0.96, "r²SCAN-D4": 1.04, "B2GP-PLYP-D3(BJ)": 2.69}, {"member": "e⁻ + MnCp(CO)2(PF3) → MnCp(CO)(PF3)⁻ + CO (L = PF3, trifluorophosphine)", "note": "The double hybrid lies 1.22 eV outside the other functionals' range for this value. Either side may be wrong, as where one determinant describes a species badly. In the reference determinant of B2GP-PLYP-D3(BJ), MnCp(CO)(PF3)⁻ is a mixture of spins (⟨S²⟩ is 1.65, against 0.75 for a pure doublet), which makes B2GP-PLYP-D3(BJ) less sure.", "ωB97M-V": 0.44, "PBE0-D3(BJ)": 0.61, "r²SCAN-D4": 0.76, "B2GP-PLYP-D3(BJ)": 1.98}, {"member": "e⁻ + MnCp(CO)2(PH3) → MnCp(CO)(PH3)⁻ + CO (L = PH3, phosphine)", "note": "The double hybrid lies 1.18 eV outside the other functionals' range for this value. Either side may be wrong, as where one determinant describes a species badly. In the reference determinant of B2GP-PLYP-D3(BJ), MnCp(CO)(PH3)⁻ is a mixture of spins (⟨S²⟩ is 1.66, against 0.75 for a pure doublet), which makes B2GP-PLYP-D3(BJ) less sure.", "ωB97M-V": 1.21, "PBE0-D3(BJ)": 1.37, "r²SCAN-D4": 1.49, "B2GP-PLYP-D3(BJ)": 2.67}, {"member": "e⁻ + MnCp(CO)2(NH3) → MnCp(CO)(NH3)⁻ (as loosely held pieces) + CO (L = NH3, ammine)", "note": "MnCp(CO)(NH3)⁻ has 1 stretched or broken Mn–N bond (4.01 Å). Without the long bond, its pieces are C6H5MnO (Hirshfeld charge -0.94) and NH3 (Hirshfeld charge -0.06). So this value isn't comparable with an intact ion's. The double hybrid lies 1.03 eV outside the other functionals' range for this value. Either side may be wrong, as where one determinant describes a species badly. In ωB97M-V, MnCp(CO)(NH3)⁻ is a mixture of spins (⟨S²⟩ is 4.37, against 3.75 for a pure quartet), and no energy is corrected for that.", "ωB97M-V": 1.14, "PBE0-D3(BJ)": 1.11, "r²SCAN-D4": 1.69, "B2GP-PLYP-D3(BJ)": 2.72}, {"member": "e⁻ + MnCp(CO)2(NCMe) → MnCp(CO)(NCMe)⁻ (rearranged) + CO (L = NCMe, acetonitrile)", "note": "MnCp(CO)(NCMe)⁻ has 1 stretched or broken Mn–N bond (3.32 Å), 1 stretched or broken C–C bond (3.89 Å) and 1 new C–C contact at a bonding distance (1.53 Å). So this value isn't comparable with an intact ion's. That form came from a start with a ligand already split, which anions with most other ligands didn't have. The methods disagree on the form of MnCp(CO)(NCMe)⁻: another is lower in r²SCAN-D4 and B2GP-PLYP-D3(BJ), by up to 0.82 eV. The methods disagree on the spin of MnCp(CO)(NCMe)⁻: the doublet is lower in r²SCAN-D4 and B2GP-PLYP-D3(BJ), by up to 0.90 eV. The relaxed MnCp(CO)(NCMe)⁻ is taken as the sextet in every method. Its own record has more doubts.", "ωB97M-V": -0.59, "PBE0-D3(BJ)": -0.24}, {"member": "e⁻ + MnCp(CO)2(OH2) → MnCp(CO)(OH2)⁻ (as loosely held pieces) + CO (L = OH2, aqua)", "note": "MnCp(CO)(OH2)⁻ has 1 stretched or broken Mn–O bond (3.88 Å). Without the long bond, its pieces are C6H5MnO (Hirshfeld charge -0.90) and OH2 (Hirshfeld charge -0.10). So this value isn't comparable with an intact ion's. The double hybrid lies 0.95 eV outside the other functionals' range for this value. Either side may be wrong, as where one determinant describes a species badly. In ωB97M-V, MnCp(CO)(OH2)⁻ is a mixture of spins (⟨S²⟩ is 4.39, against 3.75 for a pure quartet), and no energy is corrected for that.", "ωB97M-V": 0.49, "PBE0-D3(BJ)": 0.39, "r²SCAN-D4": 1.0, "B2GP-PLYP-D3(BJ)": 1.95}]}]}